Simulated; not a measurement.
{"formula": "TaN", "space_group": "Fm-3m", "property": "phonon-limited electrical resistivity", "method": {"name": "An attempt at harmonic phonons and their coupling to the electrons by linear response in PBEsol, with spin–orbit coupling", "program": "dft", "known_error": "In our tests on 16 heavy metals it gave 0.6 to 1.3 times the measured resistivities, and typically 0.85 times."}, "notes": ["It's in PBEsol since the DFT code's linear response in r²SCAN doesn't take spin–orbit coupling."], "values": {"resistivity_300K_microohm_cm": null}, "structure": {"cell": {"a": 4.396}, "sites": [["Ta", "4a", 0, 0, 0], ["N", "4b", 0.5, 0.5, 0.5]], "relaxed_in": "r²SCAN", "starting_structure": "a calculated one from the Materials Project"}, "ground_state": {"method": "r²SCAN", "program": "dft", "energy_above_hull_meV_per_atom": 397, "magnetic_order": "none"}, "notes_on_the_results": {"notes": ["No value is given. In PBEsol it has an imaginary harmonic phonon, of 2.7i meV at q = (0.6, 0.2, 0.2) in the reciprocal axes of the cell that is given. The crystal may distort, or be held by its atoms' own motion, or the functional may be wrong. A mode this small can also come from too few k-points. In that phonon, Ta has 62% of the atoms' mean square displacement and N 38%. Of the mean square motion between Ta and its nearest neighbours (N), 12% is along the bonds and the rest across them. The run stops at the first plainly imaginary phonon, so any that it hadn't reached may be more so.", "The run wasn't on the structure given, but on the one to which it relaxes again in PBEsol without spin–orbit coupling.", "The remaining notes are on the crystal's structure and ground state.", "The crystal lies 397 meV per atom above another structure of this formula, a measured one (COD 2106407) in space group P-62m."]}, "run_times": {"this_property": ["PBEsol single point (2 atoms, 432 k-points): 1 s on 4 vCPUs (AMD EPYC).", "PBEsol relaxation, 2 runs (2 atoms): 3 s (21×21×21 k-mesh, 4 steps) and 6 s (16×16×16 k-mesh, 5 steps) on 4 vCPUs.", "PBEsol+SOC DFPT electron–phonon coupling with its ground state, Boltzmann resistivity and Eliashberg equations, stopped early after an imaginary phonon (2 atoms, 15×15×15 k-mesh, 5×5×5 q-mesh): 2.8 min on 60 vCPUs (Intel Xeon).", "Together these used 2.8 vCPU-hours."]}}